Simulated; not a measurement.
{"formula": "Rb2AlBS4", "space_group": "Fddd", "property": "orbital make-up of the electronic states", "method": {"name": "r²SCAN+rVV10, with Löwdin's projections of the states", "program": "our DFT code", "known_error": "In our tests on 61 crystals, our DFT code and VASP agreed within 0.05 eV on a centre and 1 point on a share nine times in ten, but another choice of orbitals often changes a share by 10 to 60% of itself, and typically moves a centre by 0.1 eV, or by 0.3 for an early metal's d and 0.7 for a metal's p."}, "notes": ["Our DFT code projects the states on free atoms' orbitals, made orthogonal by Löwdin's method, and our own script averages over energy, so counts and shares are approximate.", "A shell's centre is the mean energy of the middle 80% of its filled states, over all its element's atoms, and its marks are the means around their 10% and 90% points. Its count includes its share of the bonds, so a formally empty shell has one too.", "Energies are from the valence-band top, and states are counted down to −17 eV. A shell may have gaps between its marks, so its centre is a mean and needn't be a level. Weight in a distant band can pull a mark far out, and the centre too.", "The shares of the highest filled and the lowest empty state are means over any states that are degenerate with them. Those within 0.3 eV can differ, since a flatter band nearby can outweigh that state.", "These states are calculated without spin–orbit coupling, which would split Rb 4p.", "The remaining notes are on the crystal's structure and ground state.", "The gap in r²SCAN+rVV10 is typically 20 to 30% too narrow, by our tests."], "caution": "Some of these results are doubtful; see the notes after them.", "structure": {"origin_choice": 2, "cell": {"a": 5.433, "b": 12.947, "c": 23.336}, "sites": [["Rb", "16g", 0.125, 0.125, 0.3022], ["Al", "8a", 0.125, 0.125, 0.125], ["B", "8b", 0.125, 0.125, 0.625], ["S", "32h", 0.0895, 0.2886, 0.8267]], "relaxed_in": "r²SCAN+rVV10", "starting_structure": "a calculated one from the Alexandria database"}, "values": {"filled_shells": {"Rb 4p": {"electrons_per_atom": 6.0, "centre_eV": -10.64, "lower_mark_eV": -10.8, "upper_mark_eV": -10.5}, "Al 3p": {"electrons_per_atom": 1.7, "centre_eV": null, "lower_mark_eV": null, "upper_mark_eV": -1.5}, "B 2p": {"electrons_per_atom": 2.3, "centre_eV": null, "lower_mark_eV": null, "upper_mark_eV": -2.7}, "S 3p": {"electrons_per_atom": 4.8, "centre_eV": -2.23, "lower_mark_eV": -5.1, "upper_mark_eV": -0.6}}, "shares_within_0.3_eV_of_the_valence_band_top_percent": {"S 3p": 98, "the rest": 2}, "shares_within_0.3_eV_of_the_conduction_band_bottom_percent": {"S 3p": 13, "Al 3p": 11, "B 2p": 2, "the rest": 73}, "shares_of_the_highest_filled_state_percent": {"S 3p": 99, "the rest": 1}, "shares_of_the_lowest_empty_state_percent": {"S 3p": 11, "Al 3p": 10, "B 2p": 5, "the rest": 75}}, "ground_state": {"method": "r²SCAN+rVV10", "program": "our DFT code", "energy_above_hull_meV_per_atom": 77, "magnetic_order": "none"}, "notes_on_the_results": {"notes": ["Part of Al 3p lies far down, among the s bands, which pull its lower mark down to −13.3 eV, and can pull its centre too, which comes out at −6.55 eV, so neither is given as a value.", "Part of B 2p lies far down, among the s bands, which pull its lower mark down to −12.5 eV, and can pull its centre too, which comes out at −6.50 eV, so neither is given as a value.", "The highest energy at which Rb 4p holds most of the states is −10.44 eV, and the next band begins 3.90 eV above that.", "The rest of the states lies in shells that aren't named, such as most elements' outer s, or in no orbital, as between the atoms. At the conduction-band bottom it is so large that the named shells are a poor description. Most metals' empty p shells aren't projected on, so their neighbours' counts and shares take in part of that weight."]}, "run_times": {"this_property": ["Our DFT code, r²SCAN+rVV10 single point with density of states (16 atoms, 5×5×5 k-mesh, 12×12×12 k-mesh for the density of states): 33 s on 16 vCPUs (AMD EPYC)."]}}